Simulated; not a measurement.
{"formula": "CaLa2SnN", "space_group": "P4/mmm", "property": "Mössbauer parameters", "of": {"nucleus": "119Sn"}, "method": {"name": "r²SCAN+rVV10", "program": "dft", "known_error": "In our tests its isomer shifts missed 27 measured ones by 0.12 mm/s on average, and its splittings were typically a quarter off, and too large for tin(II)."}, "notes": ["The parameters are for atoms at rest. Velocities are for the γ ray of 23.87 keV. The splitting has the sign of eQVzz, for the excited level's tabulated quadrupole moment Q of −132 mb (Stone, IAEA, INDC(NDS)-0833, 2021).", "The isomer shift is against CaSnO₃ or SnO₂, from the density at the nucleus by a straight line that is fitted to the measured shifts of 27 sites. How well it ranks similar crystals hasn't been tested.", "Spin–orbit coupling is left out, which can move the gradients at and beside Sn. In our tests it moved some heavy elements' by next to nothing, and Bi's in Bi₂Se₃ by over half."], "structure": {"cell": {"a": 5.077, "c": 4.921}, "sites": [["Ca", "1a", 0, 0, 0], ["La", "2e", 0, 0.5, 0.5], ["Sn", "1c", 0.5, 0.5, 0], ["N", "1b", 0, 0, 0.5]], "relaxed_in": "r²SCAN+rVV10", "starting_structure": "a calculated one from the Alexandria database"}, "values": {"sites": {"Sn": {"isomer_shift_mm_per_s": 1.74, "quadrupole_splitting_mm_per_s": 0.3, "Vzz_1e21_V_per_m2": -3.63, "asymmetry": 0, "Vzz_axis": "along c"}}}, "ground_state": {"method": "r²SCAN+rVV10", "program": "dft", "energy_above_hull_meV_per_atom": 11, "magnetic_order": "none"}, "notes_on_the_results": {"notes": ["By Löwdin's projections, Sn's valence shell holds 1.38 s and 3.26 p electrons, of which the p orbital along the axis of Vzz holds 1.06 electrons, and the two across it 1.10 each on average. These counts move charge from anions to cations, so they compare only between sites with like neighbours, and to about 0.03 electron. In our tests an imbalance of under 0.2 electron followed the gradient poorly. In a few test crystals an s electron was worth about +3.6 mm/s of shift, and a p electron −0.4."]}, "run_times": {"this_property": ["r²SCAN+rVV10 single point with electric field gradients (5 atoms, 3,168 k-points): 13 s on 16 vCPUs (AMD EPYC).", "r²SCAN+rVV10 single point with electric field gradients (5 atoms, 1,458 k-points): 17 s on 4 vCPUs (AMD EPYC).", "r²SCAN+rVV10 single point (5 atoms, 686 k-points): 22 s on 4 vCPUs (AMD EPYC).", "Together these used 6.1 vCPU-minutes."]}}